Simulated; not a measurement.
{"formula": "MgSb2O2(PO4)2", "space_group": "P1", "property": "Mössbauer parameters", "of": {"nucleus": "121Sb"}, "method": {"name": "r²SCAN", "program": "dft", "known_error": "In our tests its isomer shifts missed 16 measured ones by 0.5 mm/s on average, and its quadrupole couplings missed 83 measured ones of various elements, three of them Sb's, by 10% in the median."}, "notes": ["The parameters are for atoms at rest. Velocities are for the γ ray of 37.13 keV. The coupling is eQVzz, for the ground level's tabulated quadrupole moment Q of −543 mb (Stone, IAEA, INDC(NDS)-0833, 2021). A site's number counts its element's sites in the structure's order.", "The isomer shift is against InSb, from the density at the nucleus by a straight line that is fitted to the measured shifts of 16 sites. In our tests that line put InSb itself at +0.47 mm/s, and not at zero. How well it ranks similar crystals hasn't been tested.", "Spin–orbit coupling is left out, which can move the gradients at and beside Sb. In our tests it moved some heavy elements' by next to nothing, and Bi's in Bi₂Se₃ by over half.", "The remaining notes are on the crystal's structure and ground state.", "The gap in r²SCAN is typically 20 to 30% too narrow, by our tests."], "caution": "The crystal's structure or ground state is in some doubt; see the notes after the results.", "structure": {"cell": {"a": 5.412, "b": 5.403, "c": 7.944, "alpha": 105.78, "beta": 108.21, "gamma": 93.18}, "sites": [["Mg", "1a", 0, 0, 0], ["Sb", "1a", 0.2627, 0.5949, 0.7933], ["Sb", "1a", 0.2805, 0.6499, 0.3492], ["P", "1a", 0.5624, 0.2006, 0.0175], ["P", "1a", 0.9112, 1.0099, 0.5657], ["O", "1a", 0.017, 0.8879, 0.7267], ["O", "1a", 0.0559, 0.9284, 0.4254], ["O", "1a", 0.1518, 0.6816, -0.0003], ["O", "1a", 0.342, 0.5389, 0.5716], ["O", "1a", 0.3587, 0.2132, 0.1107], ["O", "1a", 0.5015, 0.3497, 0.87], ["O", "1a", 0.5719, 0.9079, 0.9093], ["O", "1a", 0.6156, 0.9263, 0.4713], ["O", "1a", 0.8485, 0.2858, 0.1429], ["O", "1a", 0.9533, 0.3065, 0.6511]], "relaxed_in": "r²SCAN", "starting_structure": "a calculated one from the Materials Project"}, "values": {"sites": {"Sb1": {"isomer_shift_mm_per_s": 7.19, "quadrupole_coupling_mm_per_s": 14.16, "Vzz_1e21_V_per_m2": -32.3, "asymmetry": 0.24, "Vzz_axis": "towards a neighbouring O"}, "Sb2": {"isomer_shift_mm_per_s": -8.29, "quadrupole_coupling_mm_per_s": 13.48, "Vzz_1e21_V_per_m2": -30.8, "asymmetry": 0.03, "Vzz_axis": "at 34° to its shortest bond (to O)"}}, "mean_isomer_shift_mm_per_s": -0.55}, "ground_state": {"method": "r²SCAN", "program": "dft", "energy_above_hull_meV_per_atom": 125, "magnetic_order": "none"}, "notes_on_the_results": {"notes": ["By Löwdin's projections, Sb1's valence shell holds 1.00 s and 1.71 p electrons, of which the p orbital along the axis of Vzz holds 0.57 electrons, and the two across it 0.57 each on average; Sb2's valence shell holds 1.81 s and 1.56 p electrons, of which the p orbital along the axis of Vzz holds 0.65 electrons, and the two across it 0.46 each on average. These counts move charge from anions to cations, so they compare only between sites with like neighbours, and to about 0.03 electron. In our tests an imbalance of under 0.2 electron followed the gradient poorly. In a few test crystals an s electron was worth about −19 mm/s of shift, and a p electron +1.", "The remaining notes are on the crystal's structure and ground state.", "Learned potentials relaxed some other structures of this formula and put them higher, and DFT didn't calculate them, so one may still be lower."]}, "run_times": {"this_property": ["r²SCAN single point with electric field gradients (15 atoms, 245 k-points): 15 s on 16 vCPUs (AMD EPYC).", "r²SCAN single point (15 atoms, 245 k-points): 25 s on 16 vCPUs (AMD EPYC).", "Together these used 11 vCPU-minutes."]}}